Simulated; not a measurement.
{"formula": "TmTe", "space_group": "Fm-3m", "property": "optical phonons", "units": {"highest phonon at Γ without LO–TO splitting": "cm⁻¹", "TO phonon at Γ": "cm⁻¹", "highest phonon at Γ with LO–TO splitting": "cm⁻¹", "LO phonon at Γ": "cm⁻¹"}, "notes": ["The starting structure is a measured one from the Crystallography Open Database, with 2 atoms in the primitive cell.", "Its ground states have the 4f electrons of Tm in the valence, without multiplets, so a moment is a spin moment alone. The real Tm²⁺ ion also has a larger orbital moment.", "The ground states with a U are in r²SCAN+U (U = 5 eV on Tm), LDA+U (U = 5 eV on Tm), PBE+U (U = 5 eV on Tm) and PBEsol+U (U = 5 eV on Tm).", "Each ground state has the lowest of a few collinear magnetic orders, which needn't be the real crystal's.", "A method without structure_from relaxed the crystal itself. Its time sums all of its runs on this crystal, with any search of magnetic orders. A method with structure_from starts from that ground state, whose runs its time leaves out, and so does one with relaxed_again_from, which then relaxes the crystal by its own method. Runs on elements and free atoms, which many crystals share, are mostly left out too. Machines differ, so like runs' times can differ severalfold. K-points are counted before symmetry."], "notes_on_several_methods": [{"methods": ["LDA", "BLYP", "PBE", "PBEsol", "revPBE", "RPBE", "r²SCAN+rVV10"], "note": "The ground state's runs didn't search the filling of the open d or f shell, so a state of lower energy, perhaps with a gap, may have been missed."}], "calculated": {"the local density approximation": [{"method": "LDA", "program": "dft", "structure_from": "LDA", "calculation": "lattice dynamics at Γ", "magnetic_order_of_its_ground_state": "ferromagnetic", "qualified_as": {"highest phonon at Γ with LO–TO splitting": "the same as without the splitting, since it is a metal in LDA", "LO phonon at Γ": "the same as its TO mode, since it is a metal in this method"}, "values": {"highest phonon at Γ without LO–TO splitting": 139, "highest phonon at Γ with LO–TO splitting": 139, "TO phonon at Γ": 139, "LO phonon at Γ": 139}, "vCPU_hours": 0.36, "longest_run": "LDA DFPT Γ-point phonons with their ground state (2 atoms, 15×15×15 k-mesh, spin-polarised): 81 s on 16 vCPUs (Intel Xeon)"}], "GGAs": [{"method": "BLYP", "program": "dft", "structure_from": "BLYP", "calculation": "lattice dynamics at Γ", "magnetic_order_of_its_ground_state": "ferromagnetic, undecided", "qualified_as": {"highest phonon at Γ with LO–TO splitting": "the same as without the splitting, since it is a metal in BLYP", "LO phonon at Γ": "the same as its TO mode, since it is a metal in this method"}, "values": {"highest phonon at Γ without LO–TO splitting": 99.1, "highest phonon at Γ with LO–TO splitting": 99.1, "TO phonon at Γ": 99.1, "LO phonon at Γ": 99.1}, "vCPU_hours": 0.62, "longest_run": "BLYP DFPT Γ-point phonons with their ground state (2 atoms, 15×15×15 k-mesh, spin-polarised): 2.3 min on 16 vCPUs (Intel Xeon)"}, {"method": "PBE", "program": "dft", "structure_from": "PBE", "calculation": "lattice dynamics at Γ", "magnetic_order_of_its_ground_state": "ferromagnetic", "qualified_as": {"highest phonon at Γ with LO–TO splitting": "the same as without the splitting, since it is a metal in PBE", "LO phonon at Γ": "the same as its TO mode, since it is a metal in this method"}, "values": {"highest phonon at Γ without LO–TO splitting": 119, "highest phonon at Γ with LO–TO splitting": 119, "TO phonon at Γ": 119, "LO phonon at Γ": 119}, "vCPU_hours": 0.18, "longest_run": "PBE DFPT Γ-point phonons with their ground state (2 atoms, 15×15×15 k-mesh, spin-polarised): 40 s on 16 vCPUs (Intel Xeon)"}, {"method": "PBEsol", "program": "dft", "structure_from": "PBEsol", "calculation": "lattice dynamics at Γ", "magnetic_order_of_its_ground_state": "ferromagnetic", "qualified_as": {"highest phonon at Γ with LO–TO splitting": "the same as without the splitting, since it is a metal in PBEsol", "LO phonon at Γ": "the same as its TO mode, since it is a metal in this method"}, "values": {"highest phonon at Γ without LO–TO splitting": 133, "highest phonon at Γ with LO–TO splitting": 133, "TO phonon at Γ": 133, "LO phonon at Γ": 133}, "vCPU_hours": 0.41, "longest_run": "PBEsol DFPT Γ-point phonons with their ground state (2 atoms, 15×15×15 k-mesh, spin-polarised): 92 s on 16 vCPUs (Intel Xeon)"}, {"method": "revPBE", "program": "dft", "structure_from": "revPBE", "calculation": "lattice dynamics at Γ", "magnetic_order_of_its_ground_state": "ferromagnetic, undecided", "qualified_as": {"highest phonon at Γ with LO–TO splitting": "the same as without the splitting, since it is a metal in revPBE", "LO phonon at Γ": "the same as its TO mode, since it is a metal in this method"}, "values": {"highest phonon at Γ without LO–TO splitting": 111, "highest phonon at Γ with LO–TO splitting": 111, "TO phonon at Γ": 111, "LO phonon at Γ": 111}, "vCPU_hours": 0.61, "longest_run": "revPBE DFPT Γ-point phonons with their ground state (2 atoms, 15×15×15 k-mesh, spin-polarised): 2.3 min on 16 vCPUs (Intel Xeon)"}, {"method": "RPBE", "program": "dft", "structure_from": "RPBE", "calculation": "lattice dynamics at Γ", "magnetic_order_of_its_ground_state": "ferromagnetic, undecided", "qualified_as": {"highest phonon at Γ with LO–TO splitting": "the same as without the splitting, since it is a metal in RPBE", "LO phonon at Γ": "the same as its TO mode, since it is a metal in this method"}, "values": {"highest phonon at Γ without LO–TO splitting": 108, "highest phonon at Γ with LO–TO splitting": 108, "TO phonon at Γ": 108, "LO phonon at Γ": 108}, "vCPU_hours": 0.31, "longest_run": "RPBE DFPT Γ-point phonons with their ground state (2 atoms, 15×15×15 k-mesh, spin-polarised): 70 s on 16 vCPUs (Intel Xeon)"}], "meta-GGAs": [{"method": "r²SCAN+rVV10", "program": "dft", "structure_from": "r²SCAN+rVV10", "calculation": "lattice dynamics at Γ", "magnetic_order_of_its_ground_state": "antiferromagnetic, undecided", "qualified_as": {"highest phonon at Γ with LO–TO splitting": "the same as without the splitting, since it is a metal in r²SCAN+rVV10", "LO phonon at Γ": "the same as its TO mode, since it is a metal in this method"}, "values": {"highest phonon at Γ without LO–TO splitting": 134, "highest phonon at Γ with LO–TO splitting": 134, "TO phonon at Γ": 134, "LO phonon at Γ": 134}, "vCPU_hours": 40, "longest_run": "r²SCAN+rVV10 finite-difference Γ-point phonons with their ground state (4 atoms, 1,694 k-points, spin-polarised): 2.4 h on 16 vCPUs (Intel Xeon)"}], "functionals with a Hubbard U": [{"method": "LDA+U", "program": "dft", "structure_from": "LDA+U", "calculation": "lattice dynamics at Γ", "magnetic_order_of_its_ground_state": "ferromagnetic, undecided", "values": {"highest phonon at Γ without LO–TO splitting": 117, "TO phonon at Γ": 117}, "vCPU_hours": 0.24, "longest_run": "LDA+U DFPT Γ-point phonons with their ground state (2 atoms, 15×15×15 k-mesh, spin-polarised): 55 s on 16 vCPUs (Intel Xeon)"}, {"method": "PBE+U", "program": "dft", "structure_from": "PBE+U", "calculation": "lattice dynamics at Γ", "magnetic_order_of_its_ground_state": "ferromagnetic, undecided", "values": {"highest phonon at Γ without LO–TO splitting": 100, "TO phonon at Γ": 100}, "vCPU_hours": 0.0078, "longest_run": "PBE+U DFPT Γ-point phonons with their ground state (2 atoms, 7×7×7 k-mesh, spin-polarised): 7 s on 4 vCPUs (AMD EPYC)"}, {"method": "PBE+U", "program": "dft", "structure_from": "PBE+U", "calculation": "the dielectric response", "magnetic_order_of_its_ground_state": "ferromagnetic, undecided", "caution": "Some of these results are doubtful; see the notes after them.", "values": {"highest phonon at Γ with LO–TO splitting": 135, "LO phonon at Γ": 135}, "vCPU_hours": 0.041, "longest_run": "PBE+U DFPT Γ-point phonons, permittivity and Born charges with their ground state (2 atoms, 7×7×7 k-mesh, 8×8×8 k-mesh for the field's response in a reduced basis, spin-polarised): 37 s on 4 vCPUs (AMD EPYC)", "notes_on_the_results": {"notes": ["The k-mesh may be coarse for the vibrations. It wasn't refined further, since a small error in their forces would change the static permittivity by under 4%.", "In PBE+U, whose gaps are usually too narrow, the least direct gap is only 1.09 eV, so ε∞, which screens the LO–TO splitting, may be too large."]}}, {"method": "PBEsol+U", "program": "dft", "structure_from": "PBEsol+U", "calculation": "lattice dynamics at Γ", "magnetic_order_of_its_ground_state": "ferromagnetic, undecided", "values": {"highest phonon at Γ without LO–TO splitting": 111, "TO phonon at Γ": 111}, "vCPU_hours": 0.012, "longest_run": "PBEsol+U DFPT Γ-point phonons with their ground state (2 atoms, 9×9×9 k-mesh, spin-polarised): 11 s on 4 vCPUs (AMD EPYC)"}, {"method": "PBEsol+U", "program": "dft", "structure_from": "PBEsol+U", "calculation": "the dielectric response", "magnetic_order_of_its_ground_state": "ferromagnetic, undecided", "caution": "Some of these results are doubtful; see the notes after them.", "values": {"highest phonon at Γ with LO–TO splitting": 141, "LO phonon at Γ": 141}, "vCPU_hours": 0.076, "longest_run": "PBEsol+U DFPT Γ-point phonons, permittivity and Born charges with their ground state (2 atoms, 9×9×9 k-mesh, 10×10×10 k-mesh for the field's response in a reduced basis, spin-polarised): 68 s on 4 vCPUs (AMD EPYC)", "notes_on_the_results": {"notes": ["The k-mesh may be coarse for the vibrations. It wasn't refined further, since a small error in their forces would change the static permittivity by under 4%.", "In PBEsol+U, whose gaps are usually too narrow, the least direct gap is only 0.78 eV, so ε∞, which screens the LO–TO splitting, may be too large."]}}, {"method": "r²SCAN+U", "program": "dft", "structure_from": "r²SCAN+U", "calculation": "lattice dynamics at Γ", "magnetic_order_of_its_ground_state": "ferromagnetic, undecided", "values": {"highest phonon at Γ without LO–TO splitting": 107, "TO phonon at Γ": 107}, "vCPU_hours": 0.023, "longest_run": "r²SCAN+U finite-difference Γ-point phonons with their ground state (2 atoms, 7×7×7 k-mesh, spin-polarised): 21 s on 4 vCPUs (Intel Xeon)"}], "hybrid functionals": [{"method": "HSE06", "program": "dft", "structure_from": "HSE06", "calculation": "lattice dynamics at Γ", "magnetic_order_of_its_ground_state": "antiferromagnetic, undecided", "values": {"highest phonon at Γ without LO–TO splitting": 101, "TO phonon at Γ": 101}, "vCPU_hours": 6.1, "longest_run": "HSE06 DFPT Γ-point phonons with their ground state (8 atoms, 18 k-points, spin-polarised): 11 min on 32 vCPUs (AMD EPYC)"}, {"method": "r²SCAN0", "program": "dft", "structure_from": "r²SCAN0", "calculation": "lattice dynamics at Γ", "magnetic_order_of_its_ground_state": "antiferromagnetic, undecided", "values": {"highest phonon at Γ without LO–TO splitting": 105, "TO phonon at Γ": 105}, "vCPU_hours": 80, "longest_run": "r²SCAN0 finite-difference Γ-point phonons with their ground state, with its SCF unconverged (8 atoms, 18 k-points, spin-polarised): 1.7 h on 32 vCPUs (AMD EPYC)"}]}, "without_a_value": [{"methods": ["the dielectric response, on LDA"], "why": "Our set-up doesn't run it: A permittivity needs an insulator, and this crystal has no gap, or almost none. That goes by its ground state in LDA, and not by the real crystal."}, {"methods": ["the dielectric response, on LDA+U"], "why": "Our set-up doesn't run it: A permittivity needs an insulator, and this crystal has no gap, or almost none. That goes by its ground state in LDA+U, and not by the real crystal."}, {"methods": ["the dielectric response, on PBE"], "why": "Our set-up doesn't run it: A permittivity needs an insulator, and this crystal has no gap, or almost none. That goes by its ground state in PBE, and not by the real crystal."}, {"methods": ["the dielectric response, on PBEsol"], "why": "Our set-up doesn't run it: A permittivity needs an insulator, and this crystal has no gap, or almost none. That goes by its ground state in PBEsol, and not by the real crystal."}, {"methods": ["the dielectric response, on RPBE"], "why": "Our set-up doesn't run it: A permittivity needs an insulator, and this crystal has no gap, or almost none. That goes by its ground state in RPBE, and not by the real crystal."}, {"methods": ["the dielectric response, on revPBE"], "why": "Our set-up doesn't run it: A permittivity needs an insulator, and this crystal has no gap, or almost none. That goes by its ground state in revPBE, and not by the real crystal."}, {"methods": ["the dielectric response, on BLYP"], "why": "Our set-up doesn't run it: A permittivity needs an insulator, and this crystal has no gap, or almost none. That goes by its ground state in BLYP, and not by the real crystal."}, {"methods": ["lattice dynamics at Γ, on r²SCAN", "the dielectric response, on HSE06"], "why": "It gave no result. The electrons, or their response, did not reach self-consistency."}, {"methods": ["lattice dynamics at Γ, on HSEsol", "lattice dynamics at Γ, on PBE0", "lattice dynamics at Γ, on B3LYP"], "why": "It ran, and gave no value of this that we count. Its report says: Optical vibrations: no result. Its electrons found their state only from a start with a U, so the response's own runs could settle in another."}, {"methods": ["the dielectric response, on HSEsol", "the dielectric response, on PBE0", "the dielectric response, on B3LYP"], "why": "It ran, and gave no value of this that we count. Its report says: Permittivity: no result. Its electrons found their state only from a start with a U, so the response's own runs could settle in another."}, {"methods": ["lattice dynamics at Γ, on r²SCANh"], "why": "It gave no result. It was stopped before it finished. "}]}